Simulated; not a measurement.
{"formula": "NaEuFeH6", "space_group": "F-43m", "property": "effective masses", "method": {"name": "r²SCAN without spin–orbit coupling or phonons, as the bare bands' conductivity masses, averaged over each edge's carriers at 300 K", "program": "The DFT code and BoltzTraP2 26.3.1"}, "notes": ["The distance to the next band is the least at one k-point, among the states within 0.1 eV of the edge.", "The masses are averaged over magnetic domains.", "Spin–orbit coupling on its heavy atoms can change the masses markedly.", "The moments are held in their order, which a real crystal may have lost at 300 K. Another order, even of nearly the same energy, can halve or double a heavy mass.", "Values are capped at 50 mₑ. A heavier mass is only rough, and the interpolation's noise can make it far too light.", "r²SCAN puts europium's filled 4f states too high, so the holes here may be theirs where a real crystal's aren't.", "The remaining notes are on the crystal's structure and ground state.", "r²SCAN can make the volume of a compound of divalent Eu 5% too small.", "r²SCAN puts europium's filled 4f states too high, so the real gap may be much wider than r²SCAN's.", "r²SCAN can choose the wrong magnetic order, or give one to a crystal that really has none.", "r²SCAN puts the magnetic metals Cr, Fe and Co too low in energy beside many of their compounds, so this crystal's energy above the hull may be too high."], "caution": "Some of these results are doubtful; see the notes after them.", "structure": {"cell": {"a": 7.096}, "sites": [["Na", "4a", 0, 0, 0], ["Eu", "4b", 0.5, 0.5, 0.5], ["Fe", "4c", 0.25, 0.25, 0.25], ["H", "24g", 0.0264, 0.25, 0.25]], "relaxed_in": "r²SCAN", "starting_structure": "a calculated one, made by putting other elements into a structure from the Materials Project or the Crystallography Open Database and relaxing it with the learned potential PET-OMat"}, "values": {"electron_mass_mₑ": "over 50", "electron_density_of_states_mass_mₑ": 33, "effective_density_of_conduction_states_at_300_K_per_cm3": 4.8e+21, "distance_to_the_next_conduction_band_of_its_spin_eV": 1.0, "hole_mass_mₑ": "over 50", "hole_density_of_states_mass_mₑ": "over 50", "distance_to_the_next_valence_band_of_its_spin_eV": 0.0}, "ground_state": {"method": "r²SCAN", "program": "dft", "energy_above_hull_meV_per_atom": 3, "magnetic_order": "antiferromagnetic"}, "notes_on_the_results": {"notes": ["Electrons: 98 mₑ in all directions. Their density-of-states mass, with all bands and valleys, is 33.0 mₑ. At the edge's own wavevector, the next band of its spin lies 2.55 eV higher. Among the states within 0.1 eV of the edge, that vertical distance falls to about 1.00 eV.", "Holes: 140 mₑ in all directions. Their density-of-states mass, with all bands and valleys, is 61 mₑ. Two bands of one spin meet at the edge, to within 5 meV.", "The gap of these bands, 0.20 eV, is well under HSE06's, 1.70, so their edges may be other states than the real ones, or have other shapes.", "The real crystal may be a metal, without these band edges.", "The magnetic cell is twice as large as the crystal's primitive cell. That folds the bands, so the next band can be the same one, brought from another wavevector.", "The remaining notes are on the crystal's structure and ground state.", "In its magnetic order, a distortion strains the crystal by up to 0.2% and shifts atoms by up to 0.04 Å, which is averaged out in the structure that is given."], "on_the_method": {"known_error": "We have no test on magnets or on bands as narrow as its electrons' and holes', whose masses depend strongly on the functional, and whose real carriers often hop as small polarons."}}, "run_times": {"this_property": ["r²SCAN single point with band energies, 5 runs (18 atoms, 256 k-points, spin-polarised): from 14 s (bands at 1 k-point) to 50 s (bands at 320 k-points) on 16 vCPUs (Intel Xeon), summing to 2.8 min.", "BoltzTraP2, band interpolation and Boltzmann transport (18 atoms, 16 bands, 58 irreducible k-points): 6 s on 4 vCPUs (AMD EPYC).", "Together these used 45 vCPU-minutes."]}}